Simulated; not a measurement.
{"formula": "Sr2MgReO6", "space_group": "I4/m", "property": "electric field gradients and quadrupole couplings", "method": {"name": "r²SCAN", "program": "dft", "known_error": "In our tests on 74 crystals, none a known magnet or with a U, 83 quadrupole couplings lay typically 10% from the measured ones, but small ones can be far off, and in four salts with nearly degenerate d orbitals Fe's Mössbauer splittings were mostly 1.6 to 3 times too large."}, "notes": ["The gradients are for atoms at rest. Vzz is the tensor's principal value of largest size. A coupling is the size of eQVzz/h, for the isotope's tabulated quadrupole moment Q (Stone, IAEA, INDC(NDS)-0833, 2021). A site's number counts its element's sites in the structure's order. The gradients are calculated with harder PAW data than usual, which can change the gradients at elements other than Re by about a tenth.", "Spin–orbit coupling is left out, which can move the gradients at and beside Re. In our tests it moved some heavy elements' by next to nothing, and Bi's in Bi₂Se₃ by over half.", "The gradients are those of the magnetic state, whose order, uneven filling of the orbitals or slight distortion can give a site a gradient or an asymmetry that the structure's symmetry forbids. Where it makes a site's atoms differ, the largest is given. An NQR line leaves out the hyperfine field of that order, which would split it.", "The remaining notes are on the crystal's structure and ground state.", "Without a U, r²SCAN can turn an insulating oxide or halide with moments into a metal.", "The magnetic orders were compared without spin–orbit coupling, which is strong on Re, and can change which is lowest.", "r²SCAN can give a metal moments that are too large, or that the real one lacks, and can choose the wrong order."], "caution": "Some of these results are doubtful; see the notes after them.", "structure": {"cell": {"a": 5.555, "c": 7.934}, "sites": [["Sr", "4d", 0, 0.5, 0.25], ["Mg", "2a", 0, 0, 0], ["Re", "2b", 0, 0, 0.5], ["O", "4e", 0, 0, 0.2583], ["O", "8h", 0.2299, 0.2874, 0]], "relaxed_in": "r²SCAN", "starting_structure": "a calculated one from the Materials Project"}, "values": {"sites": {"Sr": {"Vzz_1e21_V_per_m2": -2.03, "asymmetry": 0.0, "isotope": "87Sr", "quadrupole_coupling_size_MHz": 15.0, "highest_NQR_line_MHz": 2.5}, "Mg": {"Vzz_1e21_V_per_m2": 0.07, "asymmetry": 0.0, "isotope": "25Mg", "quadrupole_coupling_size_MHz": 0.33, "highest_NQR_line_MHz": 0.099}, "Re": {"Vzz_1e21_V_per_m2": -1.32, "asymmetry": 0.0, "Vzz_axis": "along c (towards a neighbouring O)", "isotope": "187Re", "quadrupole_coupling_size_MHz": 61.7, "highest_NQR_line_MHz": 18.5}, "O1": {"Vzz_1e21_V_per_m2": 2.21, "asymmetry": 0.0, "isotope": "17O", "quadrupole_coupling_size_MHz": 1.37, "highest_NQR_line_MHz": 0.411}, "O2": {"Vzz_1e21_V_per_m2": 2.11, "asymmetry": 0.12, "isotope": "17O", "quadrupole_coupling_size_MHz": 1.31, "highest_NQR_line_MHz": 0.391}}}, "ground_state": {"method": "r²SCAN", "program": "dft", "energy_above_hull_meV_per_atom": 0, "magnetic_order": "ferromagnetic"}, "notes_on_the_results": {"notes": ["At Re, a coarser mesh of k-points changes the gradient by 14%.", "By Löwdin's projections, Re's d orbitals hold 4.65 electrons, and dxy + dx²−y² − (dxz + dyz)/2 − dz² is −0.04, with z along the axis of Vzz. These counts move charge from anions to cations, so they compare only between sites with like neighbours, and to about 0.03 electron. A positive imbalance makes Vzz more positive, but uneven p orbitals, which aren't counted, often outweigh it.", "At Sr, Mg, O1 and O2, a coarser mesh of k-points may change the gradient by up to a quarter, or by 0.04 × 10²¹ V/m² where it is small.", "The remaining notes are on the crystal's structure and ground state.", "The Re ions lie on a symmetry axis and, by a rough count from the net moment, may have their d level partly filled. Uniform strains that split it led to no clearly lower state, but no run started from a Jahn–Teller distortion that alternates from ion to ion. So r²SCAN could have missed a gap that needs such a distortion, or an order of the orbitals or charges."]}, "run_times": {"this_property": ["r²SCAN single point with electric field gradients, 2 runs (10 atoms, spin-polarised, 800 eV cutoff): 65 s (12×12×12 k-mesh) and 2.0 min (15×15×15 k-mesh) on 16 vCPUs (AMD EPYC).", "r²SCAN single point (10 atoms, 1,024 k-points, spin-polarised): 29 s on 16 vCPUs (AMD EPYC).", "Together these used 57 vCPU-minutes."]}}